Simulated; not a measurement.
{"formula": "K3Sc2SbTe6", "space_group": "C2/m", "property": "electric field gradients and quadrupole couplings", "method": {"name": "r²SCAN+rVV10", "program": "dft", "known_error": "In our tests on 74 crystals, 83 quadrupole couplings of various elements lay typically 10% from the measured ones, and within 25% four times in five, though small ones can be far off."}, "notes": ["The gradients are for atoms at rest. Vzz is the tensor's principal value of largest size. A coupling is the size of eQVzz/h, for the isotope's tabulated quadrupole moment Q (Stone, IAEA, INDC(NDS)-0833, 2021). A site's number counts its element's sites in the structure's order.", "Spin–orbit coupling is left out, which can move the gradients at and beside Sb and Te. In our tests it moved some heavy elements' by next to nothing, and Bi's in Bi₂Se₃ by over half.", "The remaining notes are on the crystal's structure and ground state.", "The gap in r²SCAN+rVV10 is typically 20 to 30% too narrow, by our tests.", "With spin–orbit coupling a gap in r²SCAN+rVV10 is usually too narrow, so it needn't be nearer the real one than the gap without."], "structure": {"cell": {"a": 7.535, "b": 13.063, "c": 8.437, "beta": 107.38}, "sites": [["K", "2a", 0, 0, 0], ["K", "4g", 0, 0.3368, 0], ["Sc", "4h", 0, 0.1671, 0.5], ["Sb", "2d", 0, 0.5, 0.5], ["Te", "4i", 0.2242, 0, 0.7012], ["Te", "8j", 0.2388, 0.3287, 0.7024]], "relaxed_in": "r²SCAN+rVV10", "starting_structure": "a calculated one from the Alexandria database"}, "values": {"sites": {"K1": {"Vzz_1e21_V_per_m2": -1.08, "asymmetry": 0.08, "isotope": "39K", "quadrupole_coupling_size_MHz": 1.58, "highest_NQR_line_MHz": 0.789}, "K2": {"Vzz_1e21_V_per_m2": -1.08, "asymmetry": 0.02, "isotope": "39K", "quadrupole_coupling_size_MHz": 1.58, "highest_NQR_line_MHz": 0.79}, "Sc": {"Vzz_1e21_V_per_m2": 0.24, "asymmetry": 0.23, "isotope": "45Sc", "quadrupole_coupling_size_MHz": 1.29, "highest_NQR_line_MHz": 0.275}, "Sb": {"Vzz_1e21_V_per_m2": -3.2, "asymmetry": 0.02, "Vzz_axis": "at 58° to its shortest bond (to Te)", "isotope": "121Sb", "quadrupole_coupling_size_MHz": 42.0, "highest_NQR_line_MHz": 12.6}, "Te1": {"Vzz_1e21_V_per_m2": 19.6, "asymmetry": 0.15}, "Te2": {"Vzz_1e21_V_per_m2": 19.7, "asymmetry": 0.14}}}, "ground_state": {"method": "r²SCAN+rVV10", "program": "dft", "energy_above_hull_meV_per_atom": 1, "magnetic_order": "none"}, "notes_on_the_results": {"notes": ["By Löwdin's projections, Sb's p orbital along the axis of Vzz holds 0.89 electrons, and the two across it 0.85 each on average. These counts move charge from anions to cations, so they compare only between sites with like neighbours, and to about 0.03 electron. In our tests an imbalance of under 0.2 electron followed the gradient poorly."]}, "run_times": {"this_property": ["r²SCAN+rVV10 single point with electric field gradients (12 atoms, 100 k-points): 13 s on 16 vCPUs (Intel Xeon).", "r²SCAN+rVV10 single point (12 atoms, 100 k-points): 16 s on 16 vCPUs (Intel Xeon).", "Together these used 7.7 vCPU-minutes."]}}